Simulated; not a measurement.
{"formula": "Y6C3Cl5", "space_group": "C2/m", "property": "orbital make-up of the electronic states", "method": {"name": "r²SCAN, with Löwdin's projections of the states", "program": "our DFT code", "known_error": "In our tests on 61 crystals, our DFT code and VASP agreed within 0.05 eV on a centre and 1 point on a share nine times in ten, but another choice of orbitals often changes a share by 10 to 60% of itself, and typically moves a centre by 0.1 eV, or by 0.3 for an early metal's d and 0.7 for a metal's p."}, "notes": ["Our DFT code projects the states on free atoms' orbitals, made orthogonal by Löwdin's method, and our own script averages over energy, so counts and shares are approximate.", "A shell's centre is the mean energy of the middle 80% of its filled states, over all its element's atoms, and its marks are the means around their 10% and 90% points. Its count includes its share of the bonds, so a formally empty shell has one too.", "Energies are from the Fermi level, and states are counted down to −17 eV. A shell may have gaps between its marks, so its centre is a mean and needn't be a level. Weight in a distant band can pull a mark far out, and the centre too.", "Densities of states are of both spins, and are converged to about 5%, except beside narrow peaks and in dips. Those at the Fermi level are averaged over about 0.1 eV, so beside a steep edge they take in its tail.", "The rest of the states lies in shells that aren't named, such as most elements' outer s, or in no orbital, as between the atoms. Most metals' empty p shells aren't projected on, so their neighbours' counts and shares take in part of that weight.", "The d shell of Y is wide enough to take in part of the neighbours' states, so its weight in the filled states and at the Fermi level can be too high."], "values": {"filled_shells": {"Y 4d": {"electrons_per_atom": 1.8, "centre_eV": -3.38, "lower_mark_eV": null, "upper_mark_eV": -1.0}, "C 2p": {"electrons_per_atom": 3.4, "centre_eV": -2.05, "lower_mark_eV": -2.9, "upper_mark_eV": -1.5}, "Cl 3p": {"electrons_per_atom": 5.4, "centre_eV": -5.93, "lower_mark_eV": -6.9, "upper_mark_eV": -5.0}}, "states_at_the_fermi_level_per_eV_per_atom": 0.16, "mean_states_per_eV_per_atom_in_ranges_from_the_fermi_level": {"−1.5 to 0 eV": 0.12, "−0.3 to 0 eV": 0.16, "0 to 0.3 eV": 0.18, "0 to 1.5 eV": 0.23}, "shares_at_the_fermi_level_percent": {"Y 4d": 90, "C 2p": 5, "Cl 3p": 3, "the rest": 3}, "states_at_the_fermi_level_per_eV_per_atom_of_its_element": {"Y 4d": 0.34, "C 2p": 0.034, "Cl 3p": 0.014}}, "structure": {"cell": {"a": 16.236, "b": 3.657, "c": 12.618, "beta": 127.42}, "sites": [["Y", "4i", 0.0724, 0, 0.718], ["Y", "4i", 0.1817, 0, 0.044], ["Y", "4i", 0.4563, 0, 0.8413], ["C", "2a", 0, 0, 0], ["C", "4i", 0.3747, 0, 0.1271], ["Cl", "2d", 0, 0.5, 0.5], ["Cl", "4i", 0.1238, 0, 0.3691], ["Cl", "4i", 0.2496, 0, 0.7437]], "relaxed_in": "r²SCAN", "starting_structure": "a calculated one, made by putting other elements into a structure from the Materials Project or the Crystallography Open Database and relaxing it with the learned potential PET-OMat"}, "ground_state": {"method": "r²SCAN", "program": "our DFT code", "energy_above_hull_meV_per_atom": 0, "magnetic_order": "none"}, "notes_on_the_results": {"notes": ["Part of Y 4d lies far down, among the s bands, which pull its lower mark down to −8.5 eV, so that isn't given as a value.", "Within 1.5 eV of the Fermi level the density of states, per eV and atom and averaged over about 0.1 eV, is highest (0.53) at the lower end of that range. Unaveraged, it is under 0.002, as in a gap or a very light band, from about −1.28 to −0.58 eV."]}, "run_times": {"this_property": ["Our DFT code, r²SCAN single point with density of states (14 atoms, 10×10×10 k-mesh, 19×19×19 k-mesh for the density of states): 11 min on 16 vCPUs (Intel Xeon)."]}}